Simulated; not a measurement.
{"formula": "GaAlSb2", "space_group": "R3m", "property": "point defect", "of": {"defect": "interstitial H"}, "method": {"name": "r²SCAN+rVV10 supercell at one k-point, searched from several starting structures in PBEsol, corrected for its size, and set against HSE06's band edges", "program": "VASP 6.6.1, with our DFT code for the band edges and the permittivity, and pydefect 0.10.1 for the correction", "known_error": "Hydrogen's levels were 0.07 eV from measured ones on average in eight semiconductors; formation energies were 0.5 eV off for Schottky and Frenkel pairs, nearly all in halides, and a like calculation of neutral oxygen vacancies was 0.8 eV off."}, "notes": ["Charges from +1 to −1 were calculated, in a supercell of 48 atoms whose images lie 11.5 Å apart. There, at one mean-value k-point, away from Γ, VASP relaxed twelve defect structures with PBEsol, and then, with r²SCAN+rVV10, the best at each charge that the defect held. A relaxation stops, often at its first step in the second functional, once it is predicted to gain under 4 meV more in the first or 8 meV in the second, and that gain is counted. One that runs out of steps may have up to 50 meV left. The size correction (after Kumagai and Oba) uses a static permittivity of 13.6 to 13.8 by axis.", "H₂ is taken as no richer than at 1000 K and 1 bar, and all else is at 0 K.", "Only its likeliest places were calculated, so a lower one may have been missed. Only the nearest neighbours are listed, so longer bonds may be left out.", "The remaining notes are on the crystal's structure and ground state.", "Without spin–orbit coupling, a narrow gap in r²SCAN+rVV10 of a compound of Sb, Te, Hg or Tl can be too wide as well as too narrow.", "With spin–orbit coupling a gap in r²SCAN+rVV10 is usually too narrow, so it needn't be nearer the real one than the gap without."], "values": {"host_band_gap_eV": 1.05, "stable_charges": [1, -1], "transition_levels": [{"charges": "+1/-1", "above_valence_band_eV": 0.4, "below_conduction_band_eV": 0.65}], "formation_energy_with_fermi_level_at_valence_band_top_eV": {"+1": 1.53, "-1": 2.34}, "formation_energy_with_fermi_level_in_mid_gap_eV": 1.82, "growth_for_these_energies": {"favours_the_defect": "most", "chemical_potentials_from_elements_at_0_K_eV": {"H": -0.71}, "in_equilibrium_with": ["H₂ gas at 1000 K and 1 bar"]}}, "structure": {"cell": {"a": 4.338, "c": 21.234}, "sites": [["Ga", "3a", 0, 0, 0], ["Al", "3a", 0, 0, 0.4997], ["Sb", "3a", 0, 0, 0.1246], ["Sb", "3a", 0, 0, 0.6253]], "relaxed_in": "r²SCAN+rVV10", "starting_structure": "a calculated one from the Materials Project"}, "ground_state": {"method": "r²SCAN+rVV10", "program": "our DFT code", "energy_above_hull_meV_per_atom": 3, "magnetic_order": "none"}, "notes_on_the_results": {"notes": ["Aligned by the mean electrostatic potential, HSE06's valence-band top lies 0.17 eV below r²SCAN+rVV10's, and its conduction-band bottom 0.19 eV above r²SCAN+rVV10's, whose gap is 0.68 eV with the supercell's settings. These values leave out spin–orbit coupling, which narrows the ground state's gap by 0.21 eV. Unless it is said below, a deep level stays put while those edges move, so its depth changes by that edge's shift.", "The level (+1/−1) takes more than one electron at once (negative U), and there the charge 0 lies 0.38 eV higher by a hydrogen-like estimate.", "At a charge of +1, it has 1 Sb at 1.74 Å and 1 Al at 1.76 Å. At a charge of −1, it has 2 Al at 1.77 to 1.87 Å."]}, "run_times": {"this_property": ["Our DFT code, r²SCAN single point, 2 runs (4 atoms): 5 s (108 k-points) and 8 s (392 k-points) on 4 vCPUs (AMD EPYC).", "Our DFT code, r²SCAN single point with band energies, 4 runs (4 atoms, 196 k-points): from 6 s (bands at 4 k-points) to 12 s (bands at 98 k-points) on 4 vCPUs, summing to 32 s.", "Our DFT code, HSE06 single point with band energies (4 atoms, 108 k-points, bands at 1 k-point): 20 s on 16 vCPUs (AMD EPYC).", "Our DFT code, r²SCAN DFPT Γ-point phonons, permittivity and Born charges with their ground state (4 atoms, 392 k-points, further k-points of its own for the field's response): 2.6 min on 4 vCPUs (Intel Xeon 6975P-C).", "pydefect, finite-size charge corrections, 12 runs: 2 to 3 s each on 4 vCPUs, summing to 25 s.", "Its runs, timed or not, include those on the perfect crystal, and any on an element, but not those behind its hull of competing phases."]}}